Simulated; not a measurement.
{"formula": "NpCl4", "space_group": "I4_1/amd", "property": "surface energy and band edges", "of": {"face": "(1 0 0)", "termination": "Cl, with NpCl2 at 2.58 Å beneath it as cut"}, "method": {"name": "r²SCAN+rVV10 on a slab", "program": "dft", "known_error": "Magnets with a gap are untested, and on ten faces of other crystals ionisation energies were on average 0.8 eV too low in r²SCAN and 0.4 eV off in HSE06, and up to 1.7 and 1.1 too low."}, "notes": ["The slab was started in the crystal's magnetic order, and no other was tried at the face.", "Its f electrons can settle in other orbitals than the crystal's, which isn't checked directly. In our tests that moved a metal's surface energy by about 0.1 J/m², and made an oxide's far too high.", "The band edges are the crystal's own, and leave out the face's states in the gap.", "The moments are sizes, for each element's outermost atoms, however deep those lie. Each is within a sphere whose radius is about 0.4 of its atom's shortest bond, so a change in that bond at the face changes the value by that alone.", "The cut isn't flat, but goes round some atoms.", "The cut breaks 6.5 Np–Cl (2.85 Å) bonds per nm², for the two new faces together.", "The slab's atoms weren't shaken in DFT, so any distortion that orders the orbitals at the face may have been missed. In our tests with a U on six faces whose ions have a choice of orbitals, shaking lowered two surface energies, by 12 and 23%.", "The slab is bare and stoichiometric. A learned potential (PET-OMat) chose its cut and starting positions, from which r²SCAN+rVV10 relaxed it, with its middle held. A reconstruction may have been missed.", "The remaining notes are on the crystal's structure and ground state.", "A partly filled 5f shell has several states in r²SCAN, and a calculation can end in one that is up to 0.1 eV per atom above the lowest, with another gap and another ranking of the magnetic orders.", "The ground state's moments on neptunium are the spins alone, without the orbital moments that spin–orbit coupling brings. The real moments on neptunium, and their order, may be quite different, or they may vanish.", "r²SCAN puts the filled 5f levels of neptunium too high and the empty ones too low, so the real gap may be much wider than r²SCAN's, as it was by 1.5 to 2 eV in our tests of three dioxides.", "r²SCAN+rVV10 can choose the wrong magnetic order, or give one to a crystal that really has none."], "caution": "The crystal's structure or ground state is in some doubt; see the notes after the results.", "values": {"surface_energy_J_per_m2": 0.22, "ionisation_energy_eV": 7.71, "electron_affinity_eV": 6.6, "gap_at_face_eV": 1.01, "filled_surface_states_above_valence_top_eV": 0.1, "tensile_surface_stress_averaged_over_directions_N_per_m": -0.2, "outer_atoms_move_out_from_slab_middle_A": {"Cl": -0.22}, "moment_within_spheres_of_topmost_atoms_μB": {"Np": 2.8}, "their_moment_within_spheres_in_the_crystal_μB": {"Np": 2.87}}, "structure": {"origin_choice": 2, "cell": {"a": 8.283, "c": 7.454}, "sites": [["Np", "4a", 0, 0.75, 0.125], ["Cl", "16h", 0, 0.0622, 0.1974]], "relaxed_in": "r²SCAN+rVV10", "starting_structure": "a measured one from the Crystallography Open Database", "slab": {"atoms": 100, "thickness_A": 20.7, "surface_cell": {"a": 11.18, "b": 11.11, "gamma": 96.1}}}, "ground_state": {"method": "r²SCAN+rVV10", "program": "dft", "energy_above_hull_meV_per_atom": 0, "magnetic_order": "ferromagnetic", "kind_of_order_is_decided_in_this_method": false}, "notes_on_the_results": {"notes": ["A calculation of the band edges in HSE06 failed.", "The values leave out spin–orbit coupling, which takes the crystal's gap from 1.11 to 1.10 eV, and can move both band edges.", "The remaining notes are on the crystal's structure and ground state.", "A distortion to a lower symmetry strains the crystal by up to 0.3% and shifts atoms by up to 0.07 Å, which is averaged out in the structure that is given."]}, "run_times": {"this_property": ["The learned potential PET-OMat, first guess at the structure, which DFT may not use (20 atoms): 9 s on 4 vCPUs (AMD EPYC).", "The learned potential PET-OMat, screening and relaxations of candidate slabs, 4 runs: from 40 s (at most 96 atoms, 1 face) to 7.1 min (at most 200 atoms, 4 faces) on 16 vCPUs (AMD EPYC), summing to 13 min.", "r²SCAN+rVV10 relaxation in a fixed cell, unfinished (80 atoms, 4 k-points, spin-polarised, cell with vacuum): 6.7 h on 16 vCPUs (Intel Xeon).", "r²SCAN+rVV10 relaxation in a fixed cell, with its SCF unconverged (60 atoms, 4 k-points, spin-polarised, cell with vacuum): 24 min on 16 vCPUs (Intel Xeon).", "r²SCAN+rVV10 relaxation in a fixed cell, with its SCF unconverged (100 atoms, 4 k-points, spin-polarised, cell with vacuum): 26 min on 32 vCPUs (Intel Xeon).", "r²SCAN+rVV10 relaxation in a fixed cell, 2 runs (4 k-points, spin-polarised, cell with vacuum): 77 min (60 atoms, 7 steps) and 3.7 h (100 atoms, 5 steps) on 32 vCPUs (Intel Xeon).", "r²SCAN+rVV10 relaxation in a fixed cell, 2 runs (spin-polarised, cell with vacuum): 9.0 min (20 atoms, 9 k-points, 6 steps) and 37 min (40 atoms, 16 k-points, 7 steps) on 16 vCPUs (Intel Xeon).", "r²SCAN+rVV10 single point, with its SCF unconverged, 2 runs (60 atoms, spin-polarised, cell with vacuum): 24 min (4 k-points) and 39 min (9 k-points) on 16 vCPUs (Intel Xeon).", "r²SCAN+rVV10 single point, with its SCF unconverged (100 atoms, 9 k-points, spin-polarised, cell with vacuum): 39 min on 32 vCPUs (Intel Xeon).", "r²SCAN+rVV10 single point, 3 runs (spin-polarised, cell with vacuum): from 23 min (60 atoms, 4 k-points) to 1.9 h (100 atoms, 9 k-points) on 32 vCPUs (Intel Xeon), summing to 2.8 h.", "r²SCAN+rVV10 single point, 5 runs (spin-polarised): from 69 s (20 atoms, 9 k-points, cell with vacuum) to 43 min (40 atoms, 25 k-points, cell with vacuum) on 16 vCPUs, summing to 52 min.", "r²SCAN+rVV10 single point with band energies, with its SCF unconverged (100 atoms, 9 k-points, bands at 14 k-points, spin-polarised, cell with vacuum): 31 min on 32 vCPUs (Intel Xeon).", "r²SCAN+rVV10 single point with band energies (100 atoms, 9 k-points, bands at 14 k-points, spin-polarised, cell with vacuum): 2.0 h on 32 vCPUs (Intel Xeon).", "r²SCAN+rVV10 single point with band energies (10 atoms, 3×3×3 k-mesh, bands at 1 k-point, spin-polarised): 63 s on 4 vCPUs (Intel Xeon).", "r²SCAN+rVV10 single point with band energies (40 atoms, 25 k-points, bands at 13 k-points, spin-polarised, cell with vacuum): 37 min on 16 vCPUs (Intel Xeon).", "HSE06 single point with band energies, 2 runs (10 atoms, 3×3×3 k-mesh, bands at 3 k-points, spin-polarised): 3.0 to 3.3 min each on 16 vCPUs (Intel Xeon).", "PBEsol+U single point, 3 runs (10 atoms, 16 k-points, spin-polarised): 9 to 40 s each on 4 vCPUs (AMD EPYC), summing to 71 s.", "PBEsol+U search for the lowest filling of the orbitals (10 atoms, 16 k-points, spin-polarised, light settings): 67 s on 4 vCPUs (AMD EPYC).", "HSE06 single point, with its SCF unconverged, 2 runs (60 atoms, 4 k-points, spin-polarised, cell with vacuum): 33 to 52 min each on 32 vCPUs (Intel Xeon).", "HSE06 single point (20 atoms, 9 k-points, spin-polarised, cell with vacuum): 41 min on 16 vCPUs (Intel Xeon).", "Together these used 593 vCPU-hours.", "These runs were for 3 cuts of its faces together."]}}